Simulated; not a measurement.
{"formula": "RbPb2PuCl8", "space_group": "P-1", "property": "magnetic ground state among collinear orders", "method": {"name": "r²SCAN+U (U = 1 eV on Pu)", "program": "dft", "known_error": "Our tests don't give its error for the magnetic order of a compound of Np or Pu, and it can choose the wrong order, or give one to a crystal that really has none."}, "notes": ["The moments are spins alone, and a site's is that within a sphere whose radius is about 0.4 of its atom's shortest bond.", "The values with spin–orbit coupling rest on a further run, with no atom moved and the spins started along c. All the others leave it out. A small change in an actinide's spin doesn't show that the coupling matters little.", "The moments on plutonium are the spins alone, without the orbital moment, which opposes the spin and is usually as large or larger. The real moments on plutonium, and their order, may be quite different, or they may vanish. With five 5f electrons plutonium's real moment is about 1 μB at most, and with six it is zero, so a larger spin here doesn't mean a larger real moment.", "Without spin–orbit coupling, the gap in r²SCAN+U of a compound of Pb, Bi or Po can be far wider than the real one, as it is in PbTe and Bi₂Te₃.", "With spin–orbit coupling a gap in r²SCAN+U is usually too narrow, so it needn't be nearer the real one than the gap without."], "caution": "Some of these results are doubtful; see the notes after them.", "values": {"magnetic_order": "ferromagnetic", "kind_of_order_is_decided_in_this_method": false, "net_moment_μB_per_formula_unit": 5.0, "magnetisation_T": 0.14, "site_moments_μB": {"Pu": 4.72}, "with_spin_orbit": {"sizes_of_spin_moments_μB": {"Pu": 4.55}, "net_spin_moment_μB_per_formula_unit": 4.85}, "without_it_on_the_same_k_points": {"sizes_of_spin_moments_μB": {"Pu": 4.72}, "net_spin_moment_μB_per_formula_unit": 5.0}, "list_of_orders": [{"order": "spins opposed in all of the Pu–Pu pairs at 6.63 Å, all at 6.74 Å and none at 9.04 Å", "energy_meV_per_magnetic_atom": -0.2}, {"order": "parallel spins", "energy_meV_per_magnetic_atom": 0}, {"order": "spins opposed in none of the Pu–Pu pairs at 6.63 Å, none at 6.74 Å and all at 9.04 Å", "energy_meV_per_magnetic_atom": 0.0}, {"order": "spins opposed in all of the Pu–Pu pairs at 6.63 Å, all at 6.74 Å and all at 9.04 Å", "energy_meV_per_magnetic_atom": 0.1}]}, "structure": {"cell": {"a": 6.631, "b": 6.742, "c": 9.036, "alpha": 88.37, "beta": 88.72, "gamma": 89.17}, "sites": [["Rb", "1a", 0, 0, 0], ["Pb", "2i", 0.4912, 0.4959, 0.7526], ["Pu", "1b", 0, 0, 0.5], ["Cl", "2i", 0.2423, 0.845, 0.2847], ["Cl", "2i", 0.2453, 0.3326, 0.4847], ["Cl", "2i", 0.2529, 0.858, 0.7136], ["Cl", "2i", 0.2678, 0.3857, 0.0232]], "relaxed_in": "r²SCAN+U (U = 1 eV on Pu)", "starting_structure": "a calculated one from the Alexandria database"}, "ground_state": {"method": "r²SCAN+U", "program": "dft", "energy_above_hull_meV_per_atom": 59}, "notes_on_the_results": {"notes": ["By their coarse meshes of k-points, the list's energies can be several meV off.", "The lowest orders that were compared lie within 1 meV per magnetic atom of each other, so in this method the crystal would order only below about 10 K, if at all, unless other pairs of spins couple more strongly.", "The crystal's relaxation began in space group P2/m with 12 atoms in the primitive cell, and didn't keep that symmetry.", "The magnetic order is undecided, since the lowest states are too close to rank with confidence. One of them has opposed spins and no net moment, and the values are for another.", "This is the lowest state found from eight collinear starts. The list's distances and energies, per Pu, are from rougher runs with fewer k-points, on the structure relaxed from parallel spins. With the full k-points, and relaxed only where that promised a gain, the best other state lies within 0.1 meV per Pu of it. The list leaves out further states, from +0.2 up.", "The electrons with a U may settle in several states, and this is the lowest that a search found in this cell. A run that starts from free atoms' orbitals, with high parallel spins, ends instead in another insulating state. That lies 2 meV per atom above the lowest state that a search of the orbitals finds, with both on a starting guess that a learned potential had relaxed and DFT hadn't."]}}